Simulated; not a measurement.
{"formula": "CuNiGeS4", "space_group": "Imma", "property": "relaxed structure and formation energy", "method": {"name": "r²SCAN", "program": "dft", "known_error": "On magnetic metals in our tests, it missed measured formation enthalpies by 0.08 eV per atom and volumes by 2% on average. Its competing phases and elements may have used any of our builds. Put on one zero, their energies agreed within 0.13 meV per atom in nine of ten, but about one magnetic run in fifty ended in another state."}, "notes": ["A learned potential took the relaxation's first steps, and DFT finished it. No distortion of lower symmetry was looked for, except any that an order of spins or orbitals brings, so the crystal may be unstable against one.", "The hull is built from a list of measured and predicted phases of these elements, in the same method. Most of those were relaxed by a learned potential and then loosely by DFT, which in a few left the potential's cell as it was.", "In our tests the cohesive energies of 22 transition metals missed by 0.4 eV per atom on average, and a compound carries its elements' errors in proportion.", "The states at the Fermi level are averaged over about 0.1 eV.", "A label such as S1 counts that element's sites, in the structure's order.", "Our list of phases has no other structure of this formula, so none was compared.", "Without a U, r²SCAN can turn an insulating sulfide or selenide with moments into a metal, as r²SCAN did GaV₄S₈ in our tests, though most such metals had no gap in HSE06 either.", "r²SCAN can give a metal moments that are too large, or that the real one lacks, and can choose the wrong order."], "caution": "Some of these results are doubtful; see the notes after them.", "structure": {"cell": {"a": 6.962, "b": 7.014, "c": 9.615}, "sites": [["Cu", "4e", 0, 0.25, 0.6323], ["Ni", "4c", 0.25, 0.25, 0.25], ["Ge", "4a", 0, 0, 0], ["S", "8h", 0, 0.0223, 0.2449], ["S", "8i", 0.2403, 0.25, 0.0106]], "relaxed_in": "r²SCAN", "before_relaxation": {"source": "a calculated one from the Alexandria database", "space_group": "Imma", "cell": {"a": 7.006, "b": 7.018, "c": 9.684}, "sites": [["Cu", "4e", 0, 0.25, 0.6328], ["Ni", "4c", 0.25, 0.25, 0.25], ["Ge", "4a", 0, 0, 0], ["S", "8h", 0, 0.0257, 0.2461], ["S", "8i", 0.2414, 0.25, 0.0127]]}}, "values": {"formation_energy_eV_per_atom": -0.407, "energy_above_hull_meV_per_atom": 33, "cohesive_energy_eV_per_atom": 3.87, "band_gap_eV": 0.0, "states_at_fermi_level_per_eV_per_atom": 0.26, "unenhanced_sommerfeld_coefficient_mJ_per_K2_per_mol_of_atoms": 0.61, "density_g_per_cm3": 4.57, "volume_Å3_per_atom": 16.77, "magnetic_order": "ferromagnetic", "kind_of_order_is_decided_in_this_method": false, "net_moment_μB_per_formula_unit": 1.0, "dimensions_of_bonding": 3, "is_polar": false, "nearest_neighbours_Å": {"Cu–S": 2.25, "Ni–S": 2.3, "Ge–S": 2.36}, "neighbours": {"Cu": "4 S (2 at 2.25 and 2 at 2.27 Å) [CuS₄ tetrahedron, angles 106 to 117°]", "Ni": "6 S (2 at 2.30 and 4 at 2.36 Å) [NiS₆ octahedron, angles 85 to 95°]", "Ge": "6 S (2 at 2.36 and 4 at 2.43 Å) [GeS₆ octahedron, angles 85 to 95°]", "S1": "1 Cu at 2.25 Å, 1 Ge at 2.36 Å and 2 Ni at 2.36 Å", "S2": "1 Cu at 2.27 Å, 1 Ni at 2.30 Å and 2 Ge at 2.43 Å"}, "shortest_distances_of_other_pairs_Å": {"Ni–Ge": 3.45, "Ni–Ni": 3.48, "Ge–Ge": 3.51, "Cu–Ge": 3.95}, "lowest_mixture_of_other_formulas": [{"formula": "Cu3GeS4", "space_group": "I-42m", "share_of_atoms": 0.381, "formation_energy_eV_per_atom": -0.429, "structure_is_from": "Alexandria"}, {"formula": "Ni3S4", "space_group": "Fd-3m", "share_of_atoms": 0.333, "formation_energy_eV_per_atom": -0.484, "structure_is_from": "the Materials Project"}, {"formula": "GeS2", "space_group": "P2_1/c", "share_of_atoms": 0.286, "formation_energy_eV_per_atom": -0.402, "structure_is_from": "the Materials Project"}], "energy_above_that_mixture_meV_per_atom": 33}, "notes_on_the_results": {"notes": ["Through its 4 S, Cu shares corners with 6 Ni and 6 Ge. Through its 6 S, Ni shares edges with 2 Ni and 4 Ge, and corners with 6 Cu. Through its 6 S, Ge shares edges with 4 Ni and 2 Ge, and corners with 6 Cu.", "The formation energy is relative to fcc Cu, ferromagnetic fcc Ni, diamond Ge and orthorhombic S₈.", "The magnetic order is undecided, since the lowest states are too close to rank with confidence.", "Its electrons could fill whole bands, but these overlap the next by at least 0.70 eV."]}, "run_times": {"relaxation_and_ground_state": ["The learned potential PET-OMat, first guess at the structure, which DFT may not use (14 atoms): 8 s on 4 vCPUs (AMD EPYC).", "r²SCAN single point, 2 runs (14 atoms): 13 s (48 k-points, spin-polarised) and 14 s (192 k-points, light settings) on 4 vCPUs (AMD EPYC).", "r²SCAN single point, 16 runs (spin-polarised): from 9 s (14 atoms, 192 k-points, light settings) to 70 s (56 atoms, 48 k-points, light settings) on 16 vCPUs (AMD EPYC), summing to 8.3 min.", "r²SCAN relaxation, 2 runs (spin-polarised): 21 s (14 atoms, 192 k-points, 6 steps) and 32 s (28 atoms, 96 k-points, 5 steps) on 16 vCPUs (AMD EPYC).", "r²SCAN single point with band energies, 4 runs (14 atoms, 8×8×8 k-mesh, spin-polarised): from 25 s (bands at 15 k-points) to 46 s (bands at 176 k-points) on 16 vCPUs (AMD EPYC), summing to 2.0 min.", "Together these used 3.0 vCPU-hours."]}}